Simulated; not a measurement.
{"formula": "InAl7N8", "space_group": "Cm", "property": "elastic stiffness", "method": {"name": "r²SCAN, from the stresses under strains of about 1% with the atoms relaxed, at 0 K", "program": "dft", "known_error": "In our tests of r²SCAN on semiconductors and insulators without moments, the bulk modulus was typically 6% from the measured one (167 crystals), and the shear modulus 4%, mostly too high (57)."}, "notes": ["The constants are the independent ones, in Voigt's notation, with x along a and y in the plane of a and b.", "The first three moduli are a polycrystal's, as Hill's means of Reuss's and Voigt's bounds, and they give the sound speeds and the Debye temperature. The hydrostatic bulk modulus is a single crystal's, in the limit of zero pressure. The minimum conductivity is Cahill's estimate of what vibrations alone would carry in the same solid fully disordered, at high temperature, and isn't the crystal's.", "An elastically stable crystal can still have unstable vibrations.", "The remaining notes are on the crystal's structure and ground state.", "The gap in r²SCAN is typically 20 to 30% too narrow, by our tests."], "values": {"bulk_modulus_GPa": 199, "shear_modulus_GPa": 117, "young_modulus_GPa": 293, "poisson_ratio": 0.25, "elastically_stable": true, "elastic_constants_GPa": {"C11": 368, "C12": 104, "C13": 107, "C22": 367, "C23": 132, "C33": 373, "C44": 117, "C55": 108, "C66": 107, "C15": 1.1, "C25": 2.6, "C35": 1.1, "C46": 2.7}, "density_g_per_cm3": 3.92, "hydrostatic_bulk_modulus_GPa": 199, "bulk_modulus_bounds_GPa": [199, 199], "shear_modulus_bounds_GPa": [116, 117], "universal_anisotropy_index": 0.04, "bulk_over_shear_modulus": 1.7, "young_moduli_along_x_y_z_GPa": [324, 307, 311], "linear_compressibilities_along_x_y_z_per_TPa": [1.79, 1.64, 1.59], "longitudinal_sound_speed_km_per_s": 9.51, "transverse_sound_speed_km_per_s": 5.46, "mean_sound_speed_km_per_s": 6.06, "debye_temperature_K": 812, "minimum_lattice_thermal_conductivity_W_per_m_K": 2.3}, "structure": {"cell": {"a": 10.17, "b": 6.314, "c": 7.463, "beta": 132.77}, "sites": [["In", "2a", 0, 0, 0], ["Al", "2a", 0.0872, 0, 0.6678], ["Al", "2a", 0.5007, 0, 0.0077], ["Al", "2a", 0.5767, 0, 0.6676], ["Al", "4b", 0.2497, 0.2528, 0.5039], ["Al", "4b", 0.3372, 0.2498, 0.1753], ["N", "2a", 0.2086, 0, 0.0022], ["N", "2a", 0.277, 0, 0.6696], ["N", "2a", 0.6919, 0, 0.0059], ["N", "2a", 0.7505, 0, 0.6437], ["N", "4b", 0.0273, 0.2674, 0.1858], ["N", "4b", 0.4389, 0.2528, 0.5055]], "relaxed_in": "r²SCAN", "starting_structure": "an ordered model of a disordered alloy, made by putting other elements into a structure from the Materials Project or the Crystallography Open Database and relaxing it with the learned potential PET-OMat"}, "ground_state": {"method": "r²SCAN", "program": "dft", "energy_above_hull_meV_per_atom": 46, "magnetic_order": "none"}, "run_times": {"this_property": ["r²SCAN relaxation in a fixed cell for the elastic constants, 7 runs (16 atoms, 108 k-points): from 11 s (1 step) to 81 s (4 steps) on 4 vCPUs, summing to 4.5 min.", "r²SCAN relaxation in a fixed cell for the elastic constants, 2 runs (16 atoms, 108 k-points, 4 steps): 18 s each on 16 vCPUs (Intel Xeon).", "Together these used 28 vCPU-minutes."]}}